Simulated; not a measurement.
{"formula": "MgHgO2", "space_group": "R-3m", "property": "point defect", "of": {"defect": "Hg on Mg's site"}, "method": {"name": "DD-RSH-CAM supercell at one k-point, with the atoms held where r²SCAN left them after a search in PBEsol, and corrected for its size", "program": "VASP 6.6.1, with our DFT code for the band gap and the permittivities, and pydefect 0.10.1 for the correction", "known_error": "This sort of defect wasn't checked systematically, but donors' levels deeper than 0.1 eV were 0.4 eV from measured ones on average, and anion vacancies' 0.2 eV."}, "notes": ["Charges from +2 to −2 were calculated, in a supercell of 64 atoms whose images lie 9.5 Å apart. There, at one mean-value k-point, away from Γ, VASP relaxed 15 defect structures with PBEsol, and then, with r²SCAN, the best at each charge that the defect held. A relaxation stops, often at its first step in the second functional, once it is predicted to gain under 4 meV more in the first or 8 meV in the second, and that gain is counted. One that runs out of steps may have up to 50 meV left. The size correction (after Kumagai and Oba) uses a static permittivity of 7.3 to 9.9 by axis.", "Each charge's spin was chosen at a k-point that splits degenerate levels, and in PBEsol unless another came close there, so a higher one may be the true one. An electron that might trap itself beside it wasn't sought. Only the nearest neighbours are listed, so longer bonds may be left out.", "In our tests on nine oxides of Zn, Cd or main-group metals, DD-RSH-CAM's gap was always wider than the measured one, by 0.7 eV on average. So this gap may be too wide, and levels may lie nearer one edge or both than is given.", "The remaining notes are on the crystal's structure and ground state.", "The gap in r²SCAN is typically 20 to 30% too narrow, by our tests.", "With spin–orbit coupling a gap in r²SCAN is usually too narrow, so it needn't be nearer the real one than the gap without."], "structure": {"cell": {"a": 3.199, "c": 18.042}, "sites": [["Mg", "3a", 0, 0, 0], ["Hg", "3b", 0, 0, 0.5], ["O", "6c", 0, 0, 0.3905]], "relaxed_in": "r²SCAN", "starting_structure": "a calculated one, made by putting other elements into a structure from the Materials Project or the Crystallography Open Database and relaxing it with the learned potential PET-OMat"}, "values": {"host_band_gap_eV": 4.3, "stable_charges": [2, 1, 0], "transition_levels": [{"charges": "+2/+1", "above_valence_band_eV": 0.87, "below_conduction_band_eV": 3.44}, {"charges": "+1/0", "above_valence_band_eV": 1.36, "below_conduction_band_eV": 2.94}]}, "ground_state": {"method": "r²SCAN", "program": "our DFT code", "energy_above_hull_meV_per_atom": 0, "magnetic_order": "none"}, "notes_on_the_results": {"notes": ["VASP then ran DD-RSH-CAM on five of the defect's structures and on the perfect cell, with the atoms held. Those are the states that were stable in r²SCAN or might become so, and the hybrid hasn't tested any other charge. The valence-band top is the perfect cell's highest level, moved by r²SCAN's step from its k-point to the true top, and the gap of 4.3 eV is DD-RSH-CAM's by our DFT code. These values leave out spin–orbit coupling, which narrows the ground state's gap by 0.13 eV. DD-RSH-CAM's share of exact exchange falls from 100% at short range to 21% at long range, which is the inverse of the crystal's electronic permittivity, and is half way between at 0.4 Å.", "As the Fermi level rises through the gap, the defect's charge goes from +2 to +1, then 0. (+2/+1) lies 0.87 eV above the valence-band top and 3.44 eV below the conduction-band bottom. (+1/0) lies 1.36 eV above the valence-band top and 2.94 eV below the conduction-band bottom. No negative state was found to be stable in the gap (though the crossing (0/−2) lies only 0.32 eV inside the conduction band).", "Counting from the valence-band top, the study from r²SCAN's energies, in HSE06's gap of 3.2 eV, has (+2/+1) at 0.45 eV; (+1/0) at 1.03 eV. That puts (+2/+1) 2.76 eV and (+1/0) 2.18 eV below HSE06's conduction-band bottom.", "At a charge of 0, it has 6 O at 2.33 Å, where Mg had 6 O at 2.12 Å. At a charge of +1, with one unpaired electron and 88% of the atoms' spin on four O and one Hg, it has 6 O at 2.20 to 2.38 Å, where Mg had 6 O at 2.12 Å. At a charge of +2, with two unpaired electrons and 93% of the atoms' spin on six O and one Hg, it has 6 O at 2.22 Å, where Mg had 6 O at 2.12 Å."]}, "run_times": {"this_property": ["Our DFT code, r²SCAN DFPT permittivity and Born charges with their ground state (4 atoms, 338 k-points, further k-points of its own for the field's response): 3 s on one H100 GPU.", "Our DFT code, RPA@r²SCAN dielectric matrix at one q-point with its ground state (4 atoms, 16 k-points, 478 empty bands, 150 eV screening cutoff): 4 s on 4 vCPUs (AMD EPYC).", "Our DFT code, DD-RSH-CAM single point (4 atoms, 196 k-points): 9 s on 16 vCPUs (Intel Xeon 6975P-C).", "Our DFT code, DD-RSH-CAM's screened stand-in single point with band energies (4 atoms, 196 k-points, bands at 3 k-points): 25 s on 16 vCPUs (Intel Xeon).", "Our DFT code, r²SCAN single point (4 atoms, 196 k-points): 3 s on 4 vCPUs (AMD EPYC 9R45).", "Our DFT code, HSE06 single point with band energies (4 atoms, 196 k-points, bands at 3 k-points): 15 s on 16 vCPUs (Intel Xeon).", "Our DFT code, r²SCAN single point with band energies (4 atoms, 432 k-points, bands at 4 k-points): 4 s on 4 vCPUs (Intel Xeon 6975P-C).", "Our DFT code, r²SCAN DFPT Γ-point phonons, permittivity and Born charges with their ground state (4 atoms, 338 k-points, further k-points of its own for the field's response): 25 s on 4 vCPUs (Intel Xeon 6975P-C).", "pydefect, finite-size charge corrections, 24 runs: 2 to 6 s each on 4 vCPUs (AMD EPYC), summing to 82 s.", "Its runs, timed or not, include those on the perfect crystal, and the semilocal search for the defect's structures."]}}